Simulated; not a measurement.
{"formula": "ScSb3Te6", "space_group": "R-3m", "property": "point defect", "of": {"defect": "interstitial Te"}, "method": {"name": "r²SCAN+rVV10 supercell at one k-point, searched from several starting structures in PBEsol, corrected for its size, and set against HSE06's band edges, with the energies of the states that are stable or nearly so from a larger supercell of 120 atoms", "program": "VASP 6.6.1, with our DFT code for the band edges and the permittivity, and pydefect 0.10.1 for the correction", "known_error": "This sort of defect wasn't checked systematically, but donors' levels deeper than 0.1 eV were 0.4 eV from measured ones on average, and anion vacancies' 0.6 eV; formation energies were 0.5 eV off for Schottky and Frenkel pairs, nearly all in halides, and a like calculation of neutral oxygen vacancies was 0.8 eV off; those tests had no larger supercell."}, "notes": ["Charges from +4 to −2 were calculated, in a supercell of 60 atoms whose images lie 11.5 Å apart. There, at one mean-value k-point, away from Γ, VASP relaxed 53 defect structures with PBEsol, and then, with r²SCAN+rVV10, the best at each charge that the defect held. A relaxation stops, often at its first step in the second functional, once it is predicted to gain under 4 meV more in the first or 8 meV in the second, and that gain is counted. One that runs out of steps may have up to 50 meV left. The size correction (after Kumagai and Oba) uses a static permittivity of 17 to 76 by axis.", "Each charge's spin was chosen in PBEsol, at a k-point that splits degenerate levels, so a higher one may be the true one. Only its likeliest places were calculated, so a lower one may have been missed. Only the nearest neighbours are listed, so longer bonds may be left out.", "The remaining notes are on the crystal's structure and ground state.", "Without spin–orbit coupling, a narrow gap in r²SCAN+rVV10 of a compound of Sb, Te, Hg or Tl can be too wide as well as too narrow."], "caution": "Some of these results are doubtful; see the notes after them.", "values": {"host_band_gap_eV": 0.98, "stable_charges": null, "transition_levels": [{"charges": "+4/0", "above_valence_band_eV": null, "below_conduction_band_eV": null}], "formation_energy_with_fermi_level_at_valence_band_top_eV": {"+4": null, "+3": 1.52, "+2": 1.4, "+1": 1.72, "0": 1.81, "-2": 4.08}, "formation_energy_with_fermi_level_in_mid_gap_eV": 1.81, "growth_for_these_energies": {"favours_the_defect": "most", "chemical_potentials_from_elements_at_0_K_eV": {"Te": 0.0}, "in_equilibrium_with": ["the phases into which the crystal would decompose, in its place", "elemental Te"]}, "opposite_growth": {"chemical_potentials_from_elements_at_0_K_eV": {"Te": -0.2}, "in_equilibrium_with": ["the phases into which the crystal would decompose, in its place", "solid Sc₂Te₃ from the Materials Project", "solid Sb₈Te₉"], "adds_to_formation_energy_eV": 0.2}}, "structure": {"cell": {"a": 8.486, "c": 31.159}, "sites": [["Sc", "6c", 0, 0, 0.3897], ["Sb", "18h", 0.166, 0.834, 0.9348], ["Te", "3a", 0, 0, 0], ["Te", "6c", 0, 0, 0.2133], ["Te", "9e", 0.5, 0, 0], ["Te", "18h", 0.1575, 0.8425, 0.5524]], "relaxed_in": "r²SCAN+rVV10", "starting_structure": "an ordered model of a disordered alloy, made by putting other elements into a structure from the Materials Project or the Crystallography Open Database and relaxing it with the learned potential PET-OMat"}, "ground_state": {"method": "r²SCAN+rVV10", "program": "our DFT code", "energy_above_hull_meV_per_atom": 8, "magnetic_order": "none"}, "notes_on_the_results": {"notes": ["Aligned by the mean electrostatic potential, HSE06's valence-band top lies 0.12 eV below r²SCAN+rVV10's, and its conduction-band bottom 0.17 eV above r²SCAN+rVV10's, whose gap is 0.69 eV with the supercell's settings. These values leave out spin–orbit coupling, which narrows the ground state's gap by 0.08 eV. Unless it is said below, a deep level stays put while those edges move, so its depth changes by that edge's shift.", "With r²SCAN+rVV10, VASP also relaxed the states that are stable or nearly so in a larger supercell, of 120 atoms whose images lie 16.6 Å apart, and corrected them likewise. That changed their energies by +0.47 eV at +4, +0.32 eV at +3, +0.12 eV at +2, +0.03 eV at +1 and +0.09 eV at 0. The results include those changes, while the structures, the relaxation that follows a capture and any other state's energy are the first cell's. Counting from the valence-band top, the first cell alone gave (+4/0) at 0.30 eV. Not all of that is settled.", "No negative state was found to be stable in the gap (though the crossing (0/−2) lies only 0.15 eV inside the conduction band).", "At a charge of 0, it has 2 Te at 2.72 to 3.14 Å, 1 Sb at 2.86 Å and 1 Sc at 2.98 Å, and one Te atom has moved 1.4 Å away from it. At a charge of +4, it has 6 Te at 2.96 to 2.99 Å and 2 Sc at 3.61 Å.", "At a charge of +2 it or the atoms near it can rearrange, but the best such structure that was found seems to miss being stable by 0.00 eV (which isn't settled) where it comes nearest: it has 3 Te at 2.72 to 3.11 Å and 1 Sb at 2.95 Å, and one Te atom has moved 0.8 Å away from it.", "These energies put the crystal 8 meV per atom above its competing phases of other formulas, which is within the functional's error, so it is taken as level with them, which narrows the chemical potentials' range or fixes them.", "The following capture's numbers are only for information, and aren't settled, since the energy of one of its two charges isn't. At a charge of +3 the defect can capture a hole from the valence-band top, which frees 0.53 eV. The atoms then move, by 2.6 amu^½ Å in mass-weighted distance, and give 0.19 eV to phonons, so the emission peaks at 0.35 eV. Of that relaxation, 0.07 eV is the correction for the cell's size, mostly for the ions' polarisation beyond it. The motion and its forces are only those within the cell. By the forces that set off that motion, the phonons' mean energy is 15 meV, and so the Huang–Rhys factor is 13. That makes the band 0.12 eV wide at half its height in the cold, and 0.24 eV at 300 K. The two states' parabolas cross 0.16 eV up, which is the classical barrier to capture without light. Any error in HSE06's gap passes into these energies. This capture is at the level (+4/+3), 0.53 eV above the valence-band top and 0.45 eV below the conduction-band bottom. That isn't among the levels above, since the state at a charge of +3 seems to miss being stable by 0.33 eV (which isn't settled) where it comes nearest. In that state, with one unpaired electron, it has 6 Te at 2.95 to 3.08 Å and 2 Sc at 3.56 Å. Stiff modes rule the phonons' mean energy, so the Huang–Rhys factor is a lower bound. In our tests in GaN, this method's emission peaks were 0.15 to 0.9 eV too low.", "The search stops at a charge of +4, though the defect has more electrons to lose. So a level may be missing, and the formation energy too high where the Fermi level is low.", "This method gives each carrier all of its band edge's move from r²SCAN to HSE06, or none of it, though a carrier may really take a part. Carriers that several atoms near the defect share, or that spread widely only in the larger supercell, are given none, which may leave the calculated state too low at a charge of +4. Carriers in a wide orbital are given all of it, which raises the calculated state by 0.2 eV at a charge of +3 and 0.1 eV at +1, and may be too much. So the energy at a charge of +4 turns on that, and isn't settled. That leaves the list of stable charges and the level (+4/0) unsettled.", "These numbers aren't settled, and are only for information. The charges that came out stable are +4 and 0. With the Fermi level at the valence-band top, the formation energy came out at 0.98 eV at a charge of +4. Counted from the valence-band top, the runs put the level (+4/0) at 0.21 eV."]}, "run_times": {"this_property": ["Our DFT code, r²SCAN single point (20 atoms, 16 k-points): 10 s on 4 vCPUs (AMD EPYC).", "Our DFT code, r²SCAN single point (20 atoms, 108 k-points): 12 s on 16 vCPUs (AMD EPYC).", "Our DFT code, r²SCAN single point with band energies, 2 runs (20 atoms, 49 k-points): 12 s (bands at 19 k-points) and 15 s (bands at 39 k-points) on 16 vCPUs (AMD EPYC).", "Our DFT code, r²SCAN single point with band energies (20 atoms, 36 k-points, bands at 4 k-points): 14 s on 4 vCPUs (AMD EPYC).", "Our DFT code, HSE06 single point with band energies (20 atoms, 25 k-points, bands at 4 k-points): 2.4 min on 32 vCPUs (AMD EPYC).", "Our DFT code, r²SCAN DFPT Γ-point phonons, permittivity and Born charges with their ground state (20 atoms, 49 k-points, 196-point k-mesh for the density and further k-points of its own for the field's response): 9.3 min on 16 vCPUs (AMD EPYC).", "pydefect, finite-size charge corrections, 53 runs: 2 to 4 s each on 4 vCPUs, summing to 2.0 min.", "Its runs, timed or not, include those on the perfect crystal, and any on an element, but not those behind its hull of competing phases."]}}